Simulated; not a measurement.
{"formula": "Al5C3N", "space_group": "P6_3/mmc", "property": "refractive index and optical absorption", "method": {"name": "r²SCAN by independent particles, moved to HSE06's gap, without excitons, local fields, phonons or spin–orbit coupling", "program": "dft", "known_error": "In our tests on 54 crystals with direct gaps over 1.2 eV, it missed the refractive index measured below the gap by 3% on average, while Abbe numbers were about a quarter too high, and absorption near the edge was often only half the measured."}, "notes": ["The onsets share the error of HSE06's gap. In our tests on 150 semiconductors to which it gave 1 to 4 eV, HSE06 missed the measured gap by 0.3 eV on average, and was up to about 1 eV too narrow in ionic ones.", "The remaining notes are on the crystal's structure and ground state.", "A measured crystal that otherwise matches it is reported with a distortion to a lower symmetry, which the calculated one lacks.", "The gap in r²SCAN is typically 20 to 30% too narrow, by our tests."], "caution": "Some of these results are doubtful; see the notes after them.", "values": {"refractive_index_at_long_wavelengths": 2.49, "electronic_permittivity": 6.18, "refractive_index_at_589_nm": 2.59, "refractive_index_at_589_nm_by_polarisation": {"across c": 2.53, "along c": 2.7}, "birefringence_at_long_wavelengths": 0.145, "birefringence_at_589_nm": 0.17, "abbe_number": null, "onset_of_direct_absorption_at_1_per_μm_eV": 3.82, "onset_above_band_gap_eV": 1.5, "onset_of_direct_absorption_at_10_per_μm_eV": 4.54, "direct_absorption_at_589_nm_per_μm": 0, "efficiency_of_an_ideal_solar_cell_0.5_μm_thick_by_direct_absorption_percent": 0.3}, "structure": {"cell": {"a": 3.328, "c": 20.805}, "sites": [["Al", "2c", "1/3", "2/3", 0.25], ["Al", "4e", 0, 0, 0.1541], ["Al", "4f", "1/3", "2/3", 0.0479], ["C", "2a", 0, 0, 0], ["C", "4f", "1/3", "2/3", 0.1401], ["N", "2b", 0, 0, 0.25]], "relaxed_in": "r²SCAN", "starting_structure": "a calculated one from the Alexandria database"}, "ground_state": {"method": "r²SCAN", "program": "dft", "energy_above_hull_meV_per_atom": 47, "magnetic_order": "none"}, "notes_on_the_results": {"notes": ["Every transition is moved up by 0.52 eV, which makes the least direct gap 3.08 eV, as in HSE06. The band gap in HSE06 is 2.31 eV, and without phonons nothing is absorbed between the two.", "The transition across r²SCAN's least direct gap, at M, is weak: its Kane energy 2|p|²/m is 0.01 eV, as a mean over polarisations (0.02 across c and 0.00 along c). The first transition at that point whose mean Kane energy is 1 eV or more lies 1.12 eV higher.", "Direct absorption that is under 1 per μm, but can still matter in a thick piece, begins at the least direct gap of 3.08 eV.", "The polarisations' onsets lie close together: their spread, from where one reaches 1 per μm to where all do, is 0.03 eV.", "Up to 10 eV, the mean ε₂, smoothed, has peaks of 14 at 6.4 eV and 8.9 at 7.8 eV.", "The mean index rises by 0.0761 from 656 to 486 nm, for an Abbe number of 20.9, which doesn't count, since with phonons the crystal would absorb some of that light across its indirect gap.", "Sunlight (AM1.5G) offers 8.8 mA/cm² above the band gap of 2.31 eV, of which a film 500 nm thick on a mirror, with no reflection at its front, absorbs 0.2 by direct transitions. With only the radiative loss of a perfect absorber with that gap, a film's efficiency would be 0.3%. With so indirect a gap a real film also absorbs with a phonon's help, as silicon does, and could be far more efficient."]}, "run_times": {"this_property": ["HSE06 single point with band energies (18 atoms, 98 k-points, bands at 2 k-points): 19 s on 16 vCPUs (AMD EPYC).", "r²SCAN single point with independent-particle optics, 2 runs (18 atoms, 162 k-points): 9 s (1 k-point for the optics, 27 empty bands) and 4.0 min (47 empty bands) on 4 vCPUs (AMD EPYC).", "Together these used 22 vCPU-minutes."]}}